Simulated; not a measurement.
{"material": "amorphous SiO₂/largely crystalline HfO₂ with an oxide layer of 50% Be and 50% In", "family": "dipole layers between amorphous silica and largely crystalline hafnia", "design": {"dopant": "Be", "codopant": "In", "share": 50}, "added_cations_1e14_per_cm2": {"Be": 3.63, "In": 3.63}, "method": "Learned potentials made this structure. NEP89 quenched the two films, and PET-MAD relaxed them, and then, with every mass set to 25 u, melted the middle of the stack at 5000 K, held it at 3200 K for 4.5 ps, cooled it to 1400 K in 9 ps and then to 100 K, and relaxed it. r²SCAN at 500 eV (PAW, Γ point, dipole correction) then relaxed it for up to 12 steps, towards 0.12 eV/Å. Atoms tagged 0 stayed where the potentials put them, and those tagged 2 moved as one body. The undoped stacks' and crystalline oxides' values were calculated beforehand in the DFT code, with the same PAW files. A threshold shift is the vacuum step of a blank, which is the same stack with a layer of HfO₂, less this stack's.", "check_against_measurements": "This method missed its check: for six elements, differences between mean shifts were 0.32 V off, where 0.25 was allowed and predicting no change gives 0.44. That supports a large change's direction, and not its size. The other quantities are unchecked. No measured shift was compared for Be. No measured shift was compared for In.", "limits": "There is no silicon channel, gate metal or fixed charge, and the layer was put at the interface by hand. The potentials have no explicit long-range electrostatics. PET-MAD's energies favour large dipoles more than r²SCAN's do, so it probably exaggerates differences between layers. The slab's free faces can set its gap. The melt's height is fixed by an assumed volume for each oxide, which the added thickness mostly repeats.", "note": "This is one small glass. Its step scatters from glass to glass by 0.6 to 1.2 V, depending on the layer, so only the mean of many is a prediction. A state's shares are as the DFT code divides it among the atoms, and another division would give other shares.", "zero_of_the_shifts": "The blank only adds HfO₂ to HfO₂, which should shift nothing, yet its vacuum step lies 0.26 ± 0.05 V from that of the stack with no layer, for an unknown cause. So the zero of these shifts is unsure by about that much, and those from the blank were mostly more negative than the measured ones. This layer's mean shift is negative from the blank and positive from the stack with no layer, so the calculation doesn't show which way it moves a threshold.", "threshold_shift_of_all_cells_V": {"mean": -0.078, "standard_error": 0.077, "cells": 125, "mean_from_the_stack_with_no_layer": 0.182}, "r2SCAN": {"vacuum_step_hafnia_less_silica_eV": -0.203, "slab_gap_eV": 3.022, "highest_filled_state_shares": {"O": 0.96, "Si": 0.0, "Hf": 0.04, "Be": 0.0, "In": 0.0}, "lowest_empty_state_shares": {"O": 0.55, "Si": 0.07, "Hf": 0.01, "Be": 0.0, "In": 0.37}, "threshold_shift_V": -1.651, "largest_force_left_eV_per_angstrom": 0.119, "dopants": {"Be": {"effective_coordination_number": 3.61, "oxygen_bond_angstrom": 1.61, "share_of_its_oxygens_on_Si": 0.29, "share_of_its_oxygens_on_Hf": 0.79}, "In": {"effective_coordination_number": 4.69, "oxygen_bond_angstrom": 2.12, "share_of_its_oxygens_on_Si": 0.58, "share_of_its_oxygens_on_Hf": 0.47}}, "Si_O_Si_bridges": 41, "oxygens_on_one_Si": 14, "O_O_bonds": 0}, "structure_from_the_learned_potentials": {"cell_angstrom": [10.5, 10.5, 28.0], "elements": "O O O O O O O O O O Si O O Si O Si O Si Si Si O O Si O Si Si O O O O O O O O O Si Si Si Si O O O O Si Si Si Si O O O O O O Si O Si Si Si O Si Si O O O Si O O O O O O O Hf O O Hf O O O Hf Hf O Hf O Hf Hf Hf Hf O Hf O O Hf O O O Hf Hf Hf O O O O O O O O O O O O Hf Hf O Hf Hf O O O Hf O O Hf O O O O O Hf O O O O O O Hf O O Hf O O O O Hf O Be Be In In O O O O Be In O O O Be In O O", "tags": "000000101001100110010111001110000001011111110011010100101011101010111111111211222211112211212122112222211112221211221211111121212122122122112222111111111111111111", "positions_angstrom": [[5.554, 1.892, 6.088], [6.562, 4.452, 5.579], [10.26, 9.547, 7.525], [0.335, 1.472, 8.644], [4.855, 10.169, 7.452], [3.696, 0.195, 5.111], [10.164, 3.084, 11.632], [0.95, 10.071, 5.198], [0.922, 7.178, 9.801], [6.982, 8.707, 7.553], [5.445, 3.518, 6.382], [2.516, 5.204, 14.855], [6.858, 9.85, 12.381], [2.313, 3.588, 6.015], [0.058, 5.784, 7.79], [4.302, 6.338, 9.336], [4.335, 3.538, 15.873], [0.138, 5.9, 6.176], [1.889, 1.726, 8.247], [5.148, 6.446, 12.107], [4.656, 7.613, 8.357], [2.862, 5.797, 8.683], [1.121, 5.594, 14.227], [2.535, 0.586, 12.279], [2.177, 0.62, 5.572], [10.296, 10.442, 8.854], [6.013, 3.072, 13.815], [1.95, 8.5, 11.875], [9.086, 9.188, 13.95], [8.821, 9.131, 5.494], [3.919, 3.954, 5.924], [5.776, 3.847, 7.972], [0.394, 7.495, 5.826], [2.238, 0.575, 7.18], [6.264, 9.827, 5.312], [5.912, 9.043, 11.343], [7.304, 8.705, 5.94], [3.011, 9.474, 12.558], [1.229, 5.818, 9.002], [0.984, 5.141, 12.641], [8.769, 0.31, 9.3], [7.961, 3.953, 9.671], [3.975, 6.475, 10.941], [3.149, 1.741, 11.197], [7.601, 5.665, 6.022], [6.919, 4.729, 8.776], [9.79, 7.764, 13.534], [6.275, 7.508, 11.578], [7.612, 5.646, 7.644], [5.768, 5.625, 9.523], [9.173, 5.46, 5.575], [9.967, 7.866, 11.908], [2.057, 3.175, 7.563], [10.387, 9.056, 5.982], [0.508, 9.692, 10.093], [5.102, 0.3, 5.968], [6.739, 4.471, 13.528], [5.566, 8.991, 8.318], [2.35, 3.081, 11.699], [0.681, 8.296, 10.919], [9.108, 2.744, 12.873], [7.103, 7.134, 5.485], [6.058, 5.087, 12.226], [1.957, 2.213, 5.149], [1.044, 4.014, 11.507], [1.336, 4.87, 5.665], [5.98, 9.498, 9.798], [6.664, 5.318, 14.897], [4.723, 1.799, 11.367], [0.933, 4.564, 9.995], [2.734, 1.525, 9.624], [8.705, 6.713, 14.091], [5.225, 3.08, 17.604], [8.246, 4.707, 19.419], [9.131, 9.578, 16.752], [1.298, 7.327, 21.356], [6.984, 4.001, 17.506], [8.242, 7.174, 19.239], [8.298, 5.962, 22.832], [10.048, 4.662, 22.461], [4.8, 2.078, 21.359], [4.8, 5.959, 22.828], [9.83, 5.856, 18.788], [8.254, 1.996, 19.071], [5.589, 10.373, 15.852], [7.883, 8.372, 17.635], [6.546, 9.911, 22.458], [6.551, 4.666, 22.459], [6.593, 6.773, 17.079], [6.731, 0.629, 18.826], [6.547, 8.439, 21.066], [1.947, 2.6, 15.701], [1.297, 2.077, 21.36], [1.241, 6.648, 19.09], [1.297, 8.767, 22.881], [8.296, 0.709, 22.836], [8.676, 5.479, 15.613], [9.491, 0.324, 15.233], [10.046, 9.913, 22.459], [3.049, 3.188, 21.075], [10.048, 3.189, 21.073], [8.295, 8.768, 22.878], [4.802, 3.519, 22.886], [9.296, 6.772, 16.995], [9.725, 4.143, 17.595], [9.833, 1.907, 13.996], [3.348, 7.284, 16.83], [4.795, 0.709, 22.831], [10.048, 8.438, 21.069], [3.048, 8.44, 21.069], [10.035, 1.446, 16.909], [8.298, 7.327, 21.354], [3.146, 6.083, 18.592], [7.987, 1.952, 11.986], [4.797, 7.327, 21.354], [3.049, 4.662, 22.461], [0.976, 1.907, 19.039], [1.299, 5.958, 22.829], [4.496, 6.794, 13.517], [6.474, 5.693, 18.827], [8.345, 9.837, 19.094], [4.708, 4.659, 18.706], [10.15, 0.271, 18.607], [1.1, 9.512, 18.046], [8.299, 3.52, 22.886], [6.28, 1.451, 16.933], [10.045, 5.91, 20.874], [2.318, 4.441, 17.495], [8.298, 2.076, 21.361], [5.068, 1.852, 19.19], [1.297, 3.516, 22.889], [3.04, 0.661, 20.874], [6.309, 8.698, 14.967], [3.048, 5.912, 20.875], [10.044, 0.66, 20.876], [2.172, 8.995, 16.486], [4.798, 8.767, 22.882], [6.545, 0.661, 20.875], [0.86, 2.966, 17.372], [6.182, 9.515, 17.647], [1.295, 0.708, 22.833], [6.55, 5.911, 20.871], [6.551, 3.189, 21.072], [3.046, 9.914, 22.459], [3.138, 9.363, 14.148], [8.293, 3.501, 18.425], [2.798, 4.064, 15.871], [8.656, 2.146, 10.005], [5.19, 6.924, 15.431], [4.618, 1.215, 14.467], [8.344, 4.08, 13.454], [0.928, 10.157, 15.256], [10.452, 4.828, 15.077], [4.907, 2.71, 14.756], [6.129, 1.265, 12.763], [0.717, 7.23, 14.217], [4.391, 9.364, 11.765], [3.598, 10.312, 16.528], [7.405, 9.457, 13.926], [2.526, 0.911, 14.694], [7.357, 0.419, 14.662], [4.835, 7.06, 19.263]]}, "structure_after_r2SCAN": {"cell_angstrom": [10.5, 10.5, 28.0], "elements": "O O O O O O O O O O Si O O Si O Si O Si Si Si O O Si O Si Si O O O O O O O O O Si Si Si Si O O O O Si Si Si Si O O O O O O Si O Si Si Si O Si Si O O O Si O O O O O O O Hf O O Hf O O O Hf Hf O Hf O Hf Hf Hf Hf O Hf O O Hf O O O Hf Hf Hf O O O O O O O O O O O O Hf Hf O Hf Hf O O O Hf O O Hf O O O O O Hf O O O O O O Hf O O Hf O O O O Hf O Be Be In In O O O O Be In O O O Be In O O", "tags": "000000101001100110010111001110000001011111110011010100101011101010111111111211222211112211212122112222211112221211221211111121212122122122112222111111111111111111", "positions_angstrom": [[5.554, 1.892, 6.088], [6.562, 4.452, 5.579], [10.26, 9.547, 7.525], [0.335, 1.472, 8.644], [4.855, 10.169, 7.452], [3.696, 0.195, 5.111], [10.072, 3.241, 11.565], [0.95, 10.071, 5.198], [0.932, 7.2, 9.808], [6.982, 8.707, 7.553], [5.445, 3.518, 6.382], [2.346, 5.495, 14.774], [6.771, 10.0, 12.31], [2.313, 3.588, 6.015], [0.058, 5.784, 7.79], [4.28, 6.332, 9.292], [4.136, 3.817, 15.708], [0.138, 5.9, 6.176], [1.889, 1.726, 8.247], [4.983, 6.574, 12.059], [4.656, 7.613, 8.357], [2.849, 5.816, 8.6], [0.94, 5.832, 14.145], [2.42, 0.663, 12.248], [2.177, 0.62, 5.572], [10.296, 10.442, 8.854], [5.975, 3.23, 13.832], [1.906, 8.544, 11.904], [8.938, 9.412, 13.839], [8.821, 9.131, 5.494], [3.919, 3.954, 5.924], [5.776, 3.847, 7.972], [0.394, 7.495, 5.826], [2.238, 0.575, 7.18], [6.264, 9.827, 5.312], [5.816, 9.153, 11.332], [7.304, 8.705, 5.94], [2.93, 9.566, 12.579], [1.236, 5.854, 8.984], [0.866, 5.309, 12.567], [8.777, 0.302, 9.318], [7.975, 3.954, 9.642], [3.867, 6.535, 10.857], [3.061, 1.833, 11.211], [7.601, 5.665, 6.022], [6.919, 4.729, 8.776], [9.61, 7.974, 13.438], [6.145, 7.609, 11.56], [7.612, 5.646, 7.644], [5.743, 5.622, 9.504], [9.173, 5.46, 5.575], [9.867, 8.019, 11.816], [2.057, 3.175, 7.563], [10.387, 9.056, 5.982], [0.571, 9.722, 10.054], [5.102, 0.3, 5.968], [6.605, 4.659, 13.472], [5.566, 8.991, 8.318], [2.239, 3.148, 11.756], [0.67, 8.338, 10.906], [8.978, 2.983, 12.791], [7.103, 7.134, 5.485], [5.819, 5.185, 12.192], [1.957, 2.213, 5.149], [0.978, 4.129, 11.497], [1.336, 4.87, 5.665], [5.919, 9.559, 9.778], [6.504, 5.566, 14.796], [4.628, 1.939, 11.37], [0.967, 4.592, 9.959], [2.697, 1.585, 9.636], [8.521, 6.934, 13.989], [5.024, 3.418, 17.45], [8.017, 5.066, 19.293], [8.948, 9.855, 16.615], [1.051, 7.717, 21.202], [6.774, 4.349, 17.364], [8.017, 7.537, 19.09], [8.051, 6.352, 22.678], [9.802, 5.052, 22.307], [4.554, 2.468, 21.205], [4.554, 6.349, 22.674], [9.595, 6.206, 18.653], [8.009, 2.367, 18.925], [5.361, 10.645, 15.748], [7.66, 8.709, 17.491], [6.3, 10.301, 22.304], [6.304, 5.056, 22.305], [6.372, 7.093, 16.945], [6.5, 0.979, 18.685], [6.3, 8.828, 20.912], [1.748, 2.884, 15.561], [1.05, 2.466, 21.206], [1.002, 7.0, 18.921], [1.05, 9.157, 22.727], [8.049, 1.099, 22.682], [8.48, 5.73, 15.559], [9.317, 0.578, 15.112], [9.799, 10.303, 22.305], [2.802, 3.578, 20.921], [9.802, 3.578, 20.919], [8.048, 9.158, 22.724], [4.555, 3.908, 22.732], [9.067, 7.1, 16.855], [9.469, 4.489, 17.44], [9.705, 2.198, 13.944], [3.126, 7.603, 16.721], [4.548, 1.099, 22.677], [9.802, 8.828, 20.915], [2.801, 8.829, 20.915], [9.802, 1.753, 16.757], [8.051, 7.716, 21.2], [2.914, 6.404, 18.465], [7.904, 2.114, 11.922], [4.55, 7.717, 21.2], [2.802, 5.052, 22.307], [0.721, 2.305, 18.88], [1.052, 6.348, 22.676], [4.298, 7.01, 13.423], [6.234, 6.037, 18.695], [8.116, 10.204, 18.932], [4.479, 5.003, 18.532], [9.927, 0.641, 18.493], [0.883, 9.896, 17.937], [8.052, 3.909, 22.732], [6.043, 1.766, 16.768], [9.799, 6.3, 20.72], [2.096, 4.738, 17.359], [8.052, 2.466, 21.207], [4.845, 2.218, 19.034], [1.051, 3.906, 22.735], [2.794, 1.05, 20.721], [6.129, 8.963, 14.878], [2.801, 6.301, 20.721], [9.797, 1.05, 20.722], [1.985, 9.318, 16.416], [4.551, 9.157, 22.728], [6.298, 1.051, 20.721], [0.608, 3.306, 17.185], [5.957, 9.841, 17.527], [1.048, 1.098, 22.679], [6.303, 6.3, 20.717], [6.304, 3.579, 20.918], [2.8, 10.304, 22.305], [3.032, 9.533, 14.172], [8.062, 3.866, 18.293], [2.606, 4.324, 15.75], [8.704, 2.158, 9.991], [4.971, 7.196, 15.324], [4.404, 1.467, 14.332], [8.21, 4.334, 13.295], [0.756, 10.421, 15.117], [10.264, 5.074, 14.99], [4.752, 2.934, 14.653], [6.064, 1.442, 12.724], [0.53, 7.454, 14.13], [4.302, 9.497, 11.76], [3.393, 10.652, 16.462], [7.256, 9.667, 13.86], [2.33, 1.18, 14.578], [7.187, 0.656, 14.543], [4.594, 7.408, 19.107]]}, "run_times": ["melt and quench of 2 cells with the learned potential PET-MAD, 64 runs (162 atoms): 2,107 to 5,176 s each on 4 vCPUs (AMD EPYC, Intel Xeon).", "r²SCAN relaxation, 128 runs (162 atoms): 114 to 849 s each on 16 vCPUs (AMD EPYC, Intel Xeon).", "HSE06 single point, 4 runs (162 atoms): 663 to 802 s each on 16 vCPUs (Intel Xeon)."]}